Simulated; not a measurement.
{"film": "amorphous In–Zn oxide (In:Zn = 1:1)", "defect": "one H in an oxygen vacancy", "method": "Plane-wave PAW DFT in VASP 6.6.1, with the potentials In_d, Ga_d_GW, Zn, O and H, at 450 eV, in a periodic amorphous cell of about 72 metal atoms, made self-consistent at the one k-point (¼, ¼, ¼). Each run begins with a rough one in PBEsol, which in a charged cell gives a BRMIX warning, as it starts from neutral atoms. Every run is a single point at a structure that r²SCAN relaxed in our DFT code, in a cell that a learned potential had quenched. A defect's structure is a minimum from a search about one site. It needn't be the lowest there, nor its charge the stable one. The cell has one defect for about 100 O, and a uniform background cancels any charge. Its O are matched to the perfect film's by the least movement, which also names any vacant site, and a distance from the defect is from the nearest of that site and its H. r²SCAN and LAK are meta-GGAs, and HSE06 is a screened hybrid. A quadrupole coupling, as NMR sees it, is C_Q = eQV_zz/h, where V_zz is the largest principal value in size of the electric field gradient at the nucleus, with the atoms at rest and no spin. η is that tensor's asymmetry, from 0 to 1, and near 1 the sign of C_Q means little. Q is 2.85783 for ²H, −25.58 for ¹⁷O, 772 for ¹¹⁵In, 107 for ⁷¹Ga and 122 for ⁶⁷Zn, in mb (Pyykkö, Mol. Phys. 116, 1328, 2018), the last good to 8%. The cores are frozen, so their polarisation is left out. The atoms described are any H, any hydroxyl's O, the nearest metal to any H on metal and, where electrons are trapped, the nearby metal or pair of metals whose spheres gain most s electrons in r²SCAN. Beside an H, those must also match the metals that hold the electrons in our DFT code. If that leaves no O or no metal, the most changed one is added, which is that within 4 Å whose 1s level the defect moves most, up or down. In, Ga and Zn count as bonded to O within 2.65, 2.35 and 2.5 Å, and to H within 2.45, 2.2 and 2.25, and H to O within 1.3.", "film's_making": "The film is modelled by 7 cubic, periodic and stoichiometric cells of 162 atoms, with no surface and no hydrogen of their own. A learned potential cooled each from a melt, at 10 K/ps from 1,900 to 700 K, at no pressure. 5 more of this film's cells were dropped for beginning to crystallise. r²SCAN relaxed the cells to zero pressure, though a cube keeps a shear stress of about 1 GPa, and aged them: it put a vacancy (neutral, and +2) or a proton at each O, or a hydride beside each metal atom, relaxed, undid that and relaxed again, and kept any form that was over 0.04 eV lower with no O–O or metal–metal bond. A wider search can still find lower ones. A sputtered or ALD film isn't made so, and its structure may differ.", "known_errors": "Against PySCF's r²SCAN with all electrons in 11 small molecules, the gradients at In, Ga and Zn were on average 10 to 12% too small with the usual potentials, and 2 to 4% with semicore ones, which free the next s and p shells. With either they were about 4% too small at O, and 3% too large at H. In four cells of amorphous InGaZnO₄, semicore potentials raised In's by 10%, Ga's by 9% and Zn's by 4%. No value here is corrected for that. In five defects' cells with the usual potentials, a cutoff of 600 eV or four k-points moved an element's in r²SCAN by under 1% on average. No larger cell was tried, and no second code has repeated a film.", "lab_check": "Against seven measured couplings of Zn, Ga and O in crystalline oxides and hydroxides, r²SCAN's median miss was 20%, which misses our bar of 15%, LAK's 20% and HSE06's 18%. r²SCAN's were 20 to 26% too small at three Ga, 43% at the one Zn, and up to 17% too large at three O. With semicore potentials, which we tried afterwards, its median miss was 18%. We found none at In or H, or in a film.", "series": "Quadrupole couplings: single H atoms in oxygen vacancies in amorphous In–Zn oxide (In:Zn = 1:1)", "cell": {"name": "cell 5, site 127", "atoms_with_no_defect": "In36 Zn36 O90", "side_Å": 12.79, "film's_density_g/cm³": 6.32}, "charge": "−1", "hydrogen_is": "H on metal", "metals_about_the_vacant_site_in_the_perfect_film": "InZn2", "atoms_within_4_Å_of_the_defect_or_described_below,_by_their_numbers_in_this_cell,_xyz_in_Å": "the vacant site: 0.40 0.21 0.41; H 161: 0.00 0.00 0.00; Zn 51: -0.28 1.37 -0.73; Zn 55: -0.52 -1.34 -1.21; In 12: 1.53 0.86 2.42; O 98: 0.84 -1.03 2.65; O 110: -0.19 -2.77 0.14; O 124: 1.09 2.87 -0.61; O 132: -2.17 -1.14 1.85; O 152: -0.21 1.47 -2.70; O 151: 0.29 2.47 2.56; O 76: 3.15 1.38 1.32; O 100: 0.79 -1.56 -2.63; O 149: 2.89 -1.85 0.57; O 81: -2.03 2.42 -0.82; In 32: 1.33 -2.76 1.67; Zn 49: 4.00 -0.29 0.90; Zn 40: 2.88 2.96 0.26; Zn 46: 0.58 0.00 -3.70; In 3: -0.99 -1.29 3.58; In 30: -2.24 -3.00 0.91; In 2: -3.19 -1.24 -2.00; Zn 56: 1.29 2.70 -2.61", "about_this_form": ["In r²SCAN this form's highest filled level lies over the conduction edge or within 0.3 eV of it, so in a larger cell the band may take its electrons.", "Its H is bonded as at charge +1, and metals nearby trap the two further electrons. Except in Ga-rich films with no In, such forms nearly always lie over their site's form at +1 in HSE06, even with the Fermi level at the conduction edge."], "nuclei": [{"nucleus": "²H of atom 161", "is": "an H on metal", "neighbours_(and_how_many_O_each_metal_has)": "Zn at 1.58 Å (3 O), Zn at 1.88 Å (2 O); nearest O at 2.79 and 2.97 Å", "C_Q_MHz": {"r²SCAN": 0.057, "LAK": 0.059, "HSE06": 0.057}, "η": {"r²SCAN": 0.52, "LAK": 0.52, "HSE06": 0.55}}, {"nucleus": "¹⁷O of atom 149", "is": "the most changed O within 4 Å", "neighbours_(and_how_many_O_each_metal_has)": "Zn at 1.95 Å (4 O), Zn at 1.99 Å (4 O), In at 2.11 Å (5 O), Zn at 2.21 Å (5 O)", "from_the_defect_Å": 3.24, "in_the_perfect_film": "Zn at 1.93 Å (4 O), Zn at 1.99 Å (4 O), Zn at 2.06 Å (4 O), In at 2.19 Å (5 O)", "moved_from_there_Å": 0.42, "in_the_perfect_film_in_r²SCAN": {"C_Q_MHz": 2.4, "η": 0.84}, "C_Q_MHz": {"r²SCAN": -3.31, "LAK": -3.07, "HSE06": -3.49}, "η": {"r²SCAN": 0.95, "LAK": 0.95, "HSE06": 0.92}}, {"nucleus": "⁶⁷Zn of atom 51", "is": "the nearest metal to an H on metal", "neighbours": "O at 1.97, 2.04 and 2.04 Å; H at 1.58 Å; nearest metal Zn at 2.76 Å", "from_the_defect_Å": 1.58, "in_the_perfect_film": "O at 1.84, 1.98, 1.99 and 2.06 Å; nearest metal Zn at 2.80 Å", "moved_from_there_Å": 0.19, "in_the_perfect_film_in_r²SCAN": {"C_Q_MHz": -27.6, "η": 0.44}, "C_Q_MHz": {"r²SCAN": -23.7, "LAK": -23.7, "HSE06": -25.1}, "η": {"r²SCAN": 0.06, "LAK": 0.08, "HSE06": 0.07}}, {"nucleus": "¹¹⁵In of atom 2", "is": "a metal with a share of the trapped electrons", "neighbours": "O at 2.15, 2.29, 2.29, 2.36 and 2.38 Å; nearest metal Zn at 2.79 Å", "from_the_defect_Å": 3.97, "in_the_perfect_film": "O at 2.02, 2.11, 2.12, 2.21 and 2.29 Å; nearest metal In at 3.12 Å", "moved_from_there_Å": 0.44, "s_electrons_gained_in_r²SCAN": 0.09, "in_the_perfect_film_in_r²SCAN": {"C_Q_MHz": -299, "η": 0.18}, "C_Q_MHz": {"r²SCAN": 211, "LAK": 219, "HSE06": 229}, "η": {"r²SCAN": 0.34, "LAK": 0.4, "HSE06": 0.39}}, {"nucleus": "⁶⁷Zn of atom 55", "is": "a metal with a share of the trapped electrons", "neighbours": "O at 1.94 and 1.99 Å; H at 1.88 Å; nearest metal Zn at 2.76 Å", "from_the_defect_Å": 1.88, "in_the_perfect_film": "O at 1.90, 1.91, 2.03 and 2.06 Å; nearest metal Zn at 3.01 Å", "moved_from_there_Å": 1.48, "s_electrons_gained_in_r²SCAN": 0.06, "in_the_perfect_film_in_r²SCAN": {"C_Q_MHz": -23.3, "η": 0.55}, "C_Q_MHz": {"r²SCAN": 14.4, "LAK": 15.2, "HSE06": 15.4}, "η": {"r²SCAN": 0.86, "LAK": 0.75, "HSE06": 0.79}}], "other_atoms_within_4_Å": {"columns": "the atom (and its neighbours), its distance from the defect in Å, C_Q in MHz in the perfect film in r²SCAN, the same here in r²SCAN, LAK and HSE06, and η here in r²SCAN", "rows": ["In 12 (4 O, was 5 O) 2.40 143 304 302 325 0.40", "O 98 (In3, was In3Zn) 2.60 3.52 5.66 5.22 5.96 0.46", "O 110 (In2Zn2) 2.79 -2.49 -3.61 -3.42 -3.73 0.39", "O 124 (InZn3) 2.93 -1.65 -1.85 -1.71 -1.94 0.30", "O 132 (In3) 3.07 6.26 5.83 5.42 6.09 0.24", "O 152 (InZn3) 3.08 -2.66 -2.46 -2.34 -2.58 0.18", "O 151 (InZn2) 3.12 -3.21 -3.34 -3.11 -3.55 0.80", "O 76 (InZn2, was In2Zn2) 3.13 4.54 4.63 4.14 4.90 0.50", "O 100 (InZn2) 3.15 4.41 4.48 4.10 4.74 0.47", "O 81 (In3Zn) 3.26 2.86 2.64 2.48 2.79 0.95", "In 32 (5 O) 3.36 -81 117 114 121 0.75", "Zn 49 (4 O) 3.67 -17.1 17.1 17.6 17.6 0.60", "Zn 40 (4 O) 3.71 16.8 16.4 16.8 16.7 0.39", "Zn 46 (4 O) 3.75 18.5 15.8 16.3 16.5 0.69", "In 3 (5 O, was 6 O) 3.78 99 190 187 198 0.65", "In 30 (5 O) 3.85 177 197 196 203 0.73", "Zn 56 (4 O) 3.97 -22.9 -24.8 -25.0 -25.8 0.80"]}, "run_times": ["r²SCAN ground state, with core levels and field gradients, in VASP, 2 runs (162 atoms): 648 to 1,143 s each on 16 vCPUs (AMD EPYC, Intel Xeon).", "LAK ground state, with core levels and field gradients, in VASP (162 atoms): 873 s on 16 vCPUs (AMD EPYC).", "HSE06 ground state, with core levels and field gradients, in VASP (162 atoms): 1,777 s on 16 vCPUs (Intel Xeon)."]}